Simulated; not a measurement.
{"formula": "Ta14NbV", "space_group": "Cmmm", "property": "electric field gradients and quadrupole couplings", "method": {"name": "r²SCAN", "program": "dft", "known_error": "In our tests on 74 crystals, none a known magnet or with a U, 83 quadrupole couplings lay typically 10% from the measured ones, but small ones can be far off, and in four salts with nearly degenerate d orbitals Fe's Mössbauer splittings were mostly 1.6 to 3 times too large."}, "notes": ["The gradients are for atoms at rest. Vzz is the tensor's principal value of largest size. A coupling is the size of eQVzz/h, for the isotope's tabulated quadrupole moment Q (Stone, IAEA, INDC(NDS)-0833, 2021). A site's number counts its element's sites in the structure's order.", "Spin–orbit coupling is left out, which can move the gradients at and beside Ta. In our tests it moved some heavy elements' by next to nothing, and Bi's in Bi₂Se₃ by over half.", "The gradients are those of the magnetic state, whose order, uneven filling of the orbitals or slight distortion can give a site a gradient or an asymmetry that the structure's symmetry forbids. Where it makes a site's atoms differ, the largest is given. An NQR line leaves out the hyperfine field of that order, which would split it.", "The remaining notes are on the crystal's structure and ground state.", "r²SCAN can give a metal moments that are too large, or that the real one lacks, and can choose the wrong order."], "caution": "Some of these results are doubtful; see the notes after them.", "values": {"sites": {"Ta1": {"Vzz_1e21_V_per_m2": 3.23, "asymmetry": 0.76, "isotope": "181Ta", "quadrupole_coupling_size_MHz": 247, "highest_NQR_line_MHz": 49.7}, "Ta2": {"Vzz_1e21_V_per_m2": null}, "Ta3": {"Vzz_1e21_V_per_m2": -2.52, "asymmetry": 0.72, "isotope": "181Ta", "quadrupole_coupling_size_MHz": 193, "highest_NQR_line_MHz": 39.1}, "Ta4": {"Vzz_1e21_V_per_m2": -4.15, "asymmetry": 0.17, "isotope": "181Ta", "quadrupole_coupling_size_MHz": 318, "highest_NQR_line_MHz": 68.0}, "Ta5": {"Vzz_1e21_V_per_m2": 2.2, "asymmetry": 0.09, "isotope": "181Ta", "quadrupole_coupling_size_MHz": 169, "highest_NQR_line_MHz": 36.1}, "Ta6": {"Vzz_1e21_V_per_m2": 2.44, "asymmetry": 0.97, "isotope": "181Ta", "quadrupole_coupling_size_MHz": 187, "highest_NQR_line_MHz": 36.0}, "Nb": {"Vzz_1e21_V_per_m2": -1.36, "asymmetry": 0.45, "Vzz_axis": "along b", "isotope": "93Nb", "quadrupole_coupling_size_MHz": 10.5, "highest_NQR_line_MHz": 1.72}, "V": {"Vzz_1e21_V_per_m2": null}}}, "structure": {"cell": {"a": 6.579, "b": 9.318, "c": 9.303}, "sites": [["Ta", "2a", 0, 0, 0], ["Ta", "2b", 0.5, 0, 0], ["Ta", "4e", 0.25, 0.25, 0], ["Ta", "4f", 0.25, 0.25, 0.5], ["Ta", "8n", 0, 0.2486, 0.2488], ["Ta", "8o", 0.2492, 0, 0.2556], ["Nb", "2c", 0.5, 0, 0.5], ["V", "2d", 0, 0, 0.5]], "relaxed_in": "r²SCAN", "starting_structure": "a calculated one from the Alexandria database"}, "ground_state": {"method": "r²SCAN", "program": "dft", "energy_above_hull_meV_per_atom": 29, "magnetic_order": "antiferromagnetic", "kind_of_order_is_decided_in_this_method": false}, "notes_on_the_results": {"notes": ["In 10²¹ V/m², Vzz comes out as −1.13 (asymmetry 0.47) at Ta2 and −0.22 (asymmetry 0.47) at V. That isn't given as a value, since it changes much with the k-points.", "At Nb, a coarser mesh of k-points changes the gradient by 21%.", "By Löwdin's projections, Nb's d orbitals hold 4.52 electrons, and dxy + dx²−y² − (dxz + dyz)/2 − dz² is +0.04, with z along the axis of Vzz. These counts move charge from anions to cations, so they compare only between sites with like neighbours, and to about 0.03 electron. A positive imbalance makes Vzz more positive, but uneven p orbitals, which aren't counted, often outweigh it.", "At Ta1, Ta3, Ta4, Ta5 and Ta6, a coarser mesh of k-points may change the gradient by up to a quarter, or by 0.04 × 10²¹ V/m² where it is small.", "Where the asymmetry is near 1, Vzz's sign and axis say little.", "The remaining notes are on the crystal's structure and ground state.", "The magnetic order is undecided, since the lowest states are too close to rank with confidence."]}, "run_times": {"this_property": ["r²SCAN single point with electric field gradients, 2 runs (32 atoms, spin-polarised): 2.5 min (120 k-points) and 3.5 min (243 k-points) on 16 vCPUs (Intel Xeon).", "r²SCAN single point (32 atoms, 400 k-points, spin-polarised): 9.1 min on 16 vCPUs (Intel Xeon).", "Together these used 4.0 vCPU-hours."]}}